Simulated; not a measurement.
{"series": "HfO2 with 2n Y on cation sites and n anion vacancies, in a cell of 32 formula units, with the dopants filling adjacent cation planes in turn, normal to the polar phase's c axis, stress-free", "what_changes": "the number n", "about": "These values are gathered from the members' own records, and the series may have further members that aren't given here. A pair of members is compared in the methods that have both. The methods disagree on it if two put it in opposite orders, each by more than any stated margin, and it's otherwise too close to tell if one is within that margin. Signs are counted likewise. A percentage is null where the mean size is within the margin. Agreement between methods doesn't show that they're right.", "quantities": [{"quantity": "the monoclinic (P2₁/c) phase's energy over the polar phase's, in meV per formula unit", "methods_and_checks": ["DFT, from structures that the learned potential PET-MAD proposed. Each semilocal functional has its own relaxations, and any other method is a single point on those of r²SCAN+rVV10. The nearest checks against measurements follow, for r²SCAN+rVV10. The tetragonal phase's energy over the monoclinic's at 0 K, against the heats of that change in hot HfO2 and ZrO2: 28% too high on 2 values (mark 30%); the change is 98% off. This missed our marks. Whether the dopants with which one lab found a high remanent polarisation (Y, La, Sr, Ba, Nd, Sm and Er) favour polar over monoclinic HfO2, at 6.25%, more than those with a low one (Al, Ga, In, Mg, Co and Ni): 42 of 42 pairs go the right way. This met our marks. The order within either group wasn't tested. Which way HfO2's phases move with more Y, Sr, Ba, Mg or Ce, against experiment: 5 of 6 go the right way. This met our marks. The wrong one is Mg's."], "members": [{"member": "n = 0 (Hf32O64)", "r²SCAN+rVV10": -44.2, "r²SCAN": -61.7, "PBEsol": -60.8, "LDA": -49.6, "HSE06": -69.3, "RPA@r²SCAN": -45.1}, {"member": "n = 1 (Hf30Y2O63)", "r²SCAN+rVV10": -35.0, "r²SCAN": -52.9, "PBEsol": -51.7, "LDA": -39.3, "HSE06": -63.0}, {"member": "n = 2 (Hf28Y4O62)", "note": "Its own record lists a doubt. Of two searches for the stress-free polar phase, before any neutral vacancy was added, the less distorted cell was kept, which lay 11% of the way to another phase or variant. The other, at 40%, was 10 meV per formula unit lower in r²SCAN+rVV10.", "r²SCAN": -36.9, "PBEsol": -34.3, "LDA": -23.4, "HSE06": -44.9}]}, {"quantity": "the tetragonal (P4₂/nmc) phase's energy over the polar phase's, in meV per formula unit", "methods_and_checks": ["DFT, from structures that the learned potential PET-MAD proposed. Each semilocal functional has its own relaxations, and any other method is a single point on those of r²SCAN+rVV10. The nearest checks against measurements follow, for r²SCAN+rVV10. The tetragonal phase's energy over the monoclinic's at 0 K, against the heats of that change in hot HfO2 and ZrO2: 28% too high on 2 values (mark 30%); the change is 98% off. This missed our marks. Whether the dopants with which one lab found a high remanent polarisation (Y, La, Sr, Ba, Nd, Sm and Er) favour polar over monoclinic HfO2, at 6.25%, more than those with a low one (Al, Ga, In, Mg, Co and Ni): 42 of 42 pairs go the right way. This met our marks. The order within either group wasn't tested. Which way HfO2's phases move with more Y, Sr, Ba, Mg or Ce, against experiment: 5 of 6 go the right way. This met our marks. The wrong one is Mg's."], "members": [{"member": "n = 0 (Hf32O64)", "r²SCAN+rVV10": 81.3, "r²SCAN": 82.7, "PBEsol": 75.3, "LDA": 68.3, "HSE06": 77.2, "RPA@r²SCAN": 74.4}, {"member": "n = 1 (Hf30Y2O63)", "r²SCAN+rVV10": 39.0, "r²SCAN": 40.5, "PBEsol": 36.2, "LDA": 26.2, "HSE06": 36.7}, {"member": "n = 2 (Hf28Y4O62)", "note": "Its own record lists a doubt. Of two searches for the stress-free polar phase, before any neutral vacancy was added, the less distorted cell was kept, which lay 11% of the way to another phase or variant. The other, at 40%, was 10 meV per formula unit lower in r²SCAN+rVV10. The cell that is listed as tetragonal is so only on average. It has distorted with the cell's own period, and only 38% of the Hf and Zr that could have eight bonds keep them. An undistorted tetragonal phase would lie higher.", "r²SCAN": -25.1, "PBEsol": -26.9, "LDA": -36.1}]}, {"quantity": "the polar phase's gap, in eV", "methods_and_checks": ["DFT, from structures that the learned potential PET-MAD proposed. Each semilocal functional has its own relaxations, and any other method is a single point on those of r²SCAN+rVV10. The gap counts a defect's level. The nearest checks against measurements follow. The HSE06 gap, against a film of Hf0.5Zr0.5O2: 6% too high on 1 value (mark 10%). This met our marks."], "members": [{"member": "n = 0 (Hf32O64)", "r²SCAN+rVV10": 4.98, "r²SCAN": 4.98, "PBEsol": 4.38, "LDA": 4.37, "HSE06": 6.14, "G₀W₀@r²SCAN": 6.47}, {"member": "n = 1 (Hf30Y2O63)", "r²SCAN+rVV10": 3.68, "r²SCAN": 3.78, "PBEsol": 3.32, "LDA": 3.27, "HSE06": 4.82}, {"member": "n = 2 (Hf28Y4O62)", "note": "Its own record lists a doubt. Of two searches for the stress-free polar phase, before any neutral vacancy was added, the less distorted cell was kept, which lay 11% of the way to another phase or variant. The other, at 40%, was 10 meV per formula unit lower in r²SCAN+rVV10.", "r²SCAN+rVV10": 3.89, "r²SCAN": 3.97, "PBEsol": 3.49, "LDA": 3.45, "HSE06": 5.0}], "agreement": {"margin": 0.03, "all methods": {"on_each_member's_sign": {"agree": 3, "disagree": 0}, "on_each_pair's_order": {"agree": 3, "disagree": 0}}, "r²SCAN against r²SCAN+rVV10": {"on_each_member's_sign": {"agree": 3, "disagree": 0}, "on_each_pair's_order": {"agree": 3, "disagree": 0}, "mean_difference": 0.06, "mean_absolute_difference_as_percent_of_the_mean_size": 1.4, "mean_absolute_difference_in_changes_between_members_as_percent_of_their_mean_size": 7.7}, "PBEsol against r²SCAN+rVV10": {"on_each_member's_sign": {"agree": 3, "disagree": 0}, "on_each_pair's_order": {"agree": 3, "disagree": 0}, "mean_difference": -0.453, "mean_absolute_difference_as_percent_of_the_mean_size": 10.8, "mean_absolute_difference_in_changes_between_members_as_percent_of_their_mean_size": 18.5}, "LDA against r²SCAN+rVV10": {"on_each_member's_sign": {"agree": 3, "disagree": 0}, "on_each_pair's_order": {"agree": 3, "disagree": 0}, "mean_difference": -0.487, "mean_absolute_difference_as_percent_of_the_mean_size": 11.6, "mean_absolute_difference_in_changes_between_members_as_percent_of_their_mean_size": 15.4}, "HSE06 against r²SCAN+rVV10": {"on_each_member's_sign": {"agree": 3, "disagree": 0}, "on_each_pair's_order": {"agree": 3, "disagree": 0}, "mean_difference": 1.14, "mean_absolute_difference_as_percent_of_the_mean_size": 27.2, "mean_absolute_difference_in_changes_between_members_as_percent_of_their_mean_size": 3.8}}}, {"quantity": "the barrier to uniform reversal by the tetragonal structure, in meV per formula unit", "methods_and_checks": ["DFT, from structures that the learned potential PET-MAD proposed. Each semilocal functional has its own relaxations, and any other method is a single point on those of r²SCAN+rVV10. A barrier is its top over the starting state, so it leaves out the larger climb from any lower structure on the way. Barriers have no measured values. The nearest checks against measurements follow, for r²SCAN+rVV10. The steepest slope of a uniform reversal's energy against its polarisation, on the route where it's least, against the coercive fields along c of (111) HfO2 films with Ce, Y or Zr: 7.7 times as large on 5 values (mark 50%). This missed our marks. Films switch by nuclei and moving walls."], "members": [{"member": "n = 0 (Hf32O64)", "r²SCAN+rVV10": 85.6, "r²SCAN": 84.6, "PBEsol": 79.8, "LDA": 78.9, "HSE06": 80.2, "RPA@r²SCAN": 83.9}, {"member": "n = 1 (Hf30Y2O63)", "r²SCAN+rVV10": 70.6, "r²SCAN": 70.2, "PBEsol": 65.5, "LDA": 64.0, "HSE06": 65.5}, {"member": "n = 2 (Hf28Y4O62)", "note": "Its own record lists a doubt. Of two searches for the stress-free polar phase, before any neutral vacancy was added, the less distorted cell was kept, which lay 11% of the way to another phase or variant. The other, at 40%, was 10 meV per formula unit lower in r²SCAN+rVV10. In LDA, the reversed state of the route by the tetragonal structure distorted past our own limits for counting it as that phase, or changed its variant.", "r²SCAN+rVV10": 34.6, "r²SCAN": 36.4, "PBEsol": 32.3, "HSE06": 32.1}], "agreement": {"margin": 2.0, "all methods": {"on_each_member's_sign": {"agree": 3, "disagree": 0}, "on_each_pair's_order": {"agree": 3, "disagree": 0}}, "r²SCAN against r²SCAN+rVV10": {"on_each_member's_sign": {"agree": 3, "disagree": 0}, "on_each_pair's_order": {"agree": 3, "disagree": 0}, "mean_difference": 0.133, "mean_absolute_difference_as_percent_of_the_mean_size": 1.7, "mean_absolute_difference_in_changes_between_members_as_percent_of_their_mean_size": 5.5}, "PBEsol against r²SCAN+rVV10": {"on_each_member's_sign": {"agree": 3, "disagree": 0}, "on_each_pair's_order": {"agree": 3, "disagree": 0}, "mean_difference": -4.4, "mean_absolute_difference_as_percent_of_the_mean_size": 6.9, "mean_absolute_difference_in_changes_between_members_as_percent_of_their_mean_size": 6.9}, "HSE06 against r²SCAN+rVV10": {"on_each_member's_sign": {"agree": 3, "disagree": 0}, "on_each_pair's_order": {"agree": 3, "disagree": 0}, "mean_difference": -4.33, "mean_absolute_difference_as_percent_of_the_mean_size": 6.8, "mean_absolute_difference_in_changes_between_members_as_percent_of_their_mean_size": 5.7}, "LDA against r²SCAN+rVV10": {"on_each_member's_sign": {"agree": 2, "disagree": 0}, "on_each_pair's_order": {"agree": 1, "disagree": 0}, "mean_difference": -6.65, "mean_absolute_difference_as_percent_of_the_mean_size": 8.5, "mean_absolute_difference_in_changes_between_members_as_percent_of_their_mean_size": 0.7}}}, {"quantity": "the barrier to uniform reversal across the cation planes, in meV per formula unit", "methods_and_checks": ["DFT, from structures that the learned potential PET-MAD proposed. Each semilocal functional has its own relaxations, and any other method is a single point on those of r²SCAN+rVV10. A barrier is its top over the starting state, so it leaves out the larger climb from any lower structure on the way. Barriers have no measured values. The nearest checks against measurements follow, for r²SCAN+rVV10. The steepest slope of a uniform reversal's energy against its polarisation, on the route where it's least, against the coercive fields along c of (111) HfO2 films with Ce, Y or Zr: 7.7 times as large on 5 values (mark 50%). This missed our marks. Films switch by nuclei and moving walls."], "members": [{"member": "n = 0 (Hf32O64)", "r²SCAN+rVV10": 167.7, "r²SCAN": 182.0, "PBEsol": 170.5, "LDA": 166.2, "HSE06": 200.1, "RPA@r²SCAN": 180.2}, {"member": "n = 1 (Hf30Y2O63)", "r²SCAN+rVV10": 154.4, "r²SCAN": 166.5, "PBEsol": 157.6, "LDA": 155.3, "HSE06": 184.6}, {"member": "n = 2 (Hf28Y4O62)", "note": "Its own record lists a doubt. Of two searches for the stress-free polar phase, before any neutral vacancy was added, the less distorted cell was kept, which lay 11% of the way to another phase or variant. The other, at 40%, was 10 meV per formula unit lower in r²SCAN+rVV10. On the route across the cation planes, in r²SCAN+rVV10, r²SCAN, PBEsol and LDA, an atom ends on another site than its own, as when it fills a vacancy. That hop is part of the route's energies and of the charge that it moves.", "r²SCAN+rVV10": 173.5, "r²SCAN": 182.8, "PBEsol": 169.2, "LDA": 168.6, "HSE06": 197.2}], "agreement": {"margin": 2.0, "all methods": {"on_each_member's_sign": {"agree": 3, "disagree": 0}, "on_each_pair's_order": {"agree": 2, "disagree": 1}}, "r²SCAN against r²SCAN+rVV10": {"on_each_member's_sign": {"agree": 3, "disagree": 0}, "on_each_pair's_order": {"agree": 2, "disagree": 0, "too_close_to_tell": 1}, "mean_difference": 11.9, "mean_absolute_difference_as_percent_of_the_mean_size": 7.2, "mean_absolute_difference_in_changes_between_members_as_percent_of_their_mean_size": 26.2}, "PBEsol against r²SCAN+rVV10": {"on_each_member's_sign": {"agree": 3, "disagree": 0}, "on_each_pair's_order": {"agree": 2, "disagree": 0, "too_close_to_tell": 1}, "mean_difference": 0.567, "mean_absolute_difference_as_percent_of_the_mean_size": 2.1, "mean_absolute_difference_in_changes_between_members_as_percent_of_their_mean_size": 39.3}, "LDA against r²SCAN+rVV10": {"on_each_member's_sign": {"agree": 3, "disagree": 0}, "on_each_pair's_order": {"agree": 3, "disagree": 0}, "mean_difference": -1.83, "mean_absolute_difference_as_percent_of_the_mean_size": 1.5, "mean_absolute_difference_in_changes_between_members_as_percent_of_their_mean_size": 30.4}, "HSE06 against r²SCAN+rVV10": {"on_each_member's_sign": {"agree": 3, "disagree": 0}, "on_each_pair's_order": {"agree": 2, "disagree": 1}, "mean_difference": 28.8, "mean_absolute_difference_as_percent_of_the_mean_size": 17.4, "mean_absolute_difference_in_changes_between_members_as_percent_of_their_mean_size": 45.5}}}, {"quantity": "the barrier on the lowest free path found, in meV per formula unit", "methods_and_checks": ["DFT, from structures that the learned potential PET-MAD proposed. Each semilocal functional has its own relaxations, and any other method is a single point on those of r²SCAN+rVV10. A barrier is its top over the starting state, so it leaves out the larger climb from any lower structure on the way. On a free path the rows of atoms needn't reverse in step, so its barrier depends on the cell's size. The main method is r²SCAN+rVV10. The other methods have only the saddle that is highest in the main one. Barriers have no measured values. The nearest checks against measurements follow, for r²SCAN+rVV10. The steepest slope of a uniform reversal's energy against its polarisation, on the route where it's least, against the coercive fields along c of (111) HfO2 films with Ce, Y or Zr: 7.7 times as large on 5 values (mark 50%). This missed our marks. Films switch by nuclei and moving walls."], "members": [{"member": "n = 0 (Hf32O64)", "r²SCAN+rVV10": 60.9, "r²SCAN": 65.4, "PBEsol": 60.0, "LDA": 59.7}, {"member": "n = 1 (Hf30Y2O63)", "r²SCAN+rVV10": 56.6, "r²SCAN": 55.7, "PBEsol": 51.8, "LDA": 49.5, "HSE06": 51.3}, {"member": "n = 2 (Hf28Y4O62)", "note": "Its own record lists a doubt. Of two searches for the stress-free polar phase, before any neutral vacancy was added, the less distorted cell was kept, which lay 11% of the way to another phase or variant. The other, at 40%, was 10 meV per formula unit lower in r²SCAN+rVV10.", "r²SCAN+rVV10": 20.1, "r²SCAN": 21.1, "PBEsol": 18.6, "LDA": 15.4, "HSE06": 18.2}]}, {"quantity": "the polarisation that reverses by the tetragonal structure, in μC/cm²", "methods_and_checks": ["DFT, from structures that the learned potential PET-MAD proposed. Each semilocal functional has its own relaxations, and any other method is a single point on those of r²SCAN+rVV10. The nearest checks against measurements follow, for r²SCAN+rVV10. The polarisation by the tetragonal route, against spontaneous ones inferred from Y-doped HfO2 films: 12% off on 3 values (mark 20%). This met our marks. That polarisation, against √3 times the remanent one of (111) HfO2 films with Ce, Y or Zr: 2.1 times as large on 5 values (mark 20%); the changes are 46% off; 2 of 2 go the right way. This missed our marks. A remanent value counts only the part of a film that is polar and switches."], "members": [{"member": "n = 0 (Hf32O64)", "r²SCAN+rVV10": 53.9, "r²SCAN": 52.2, "PBEsol": 54.4, "LDA": 56.9}, {"member": "n = 1 (Hf30Y2O63)", "r²SCAN+rVV10": 49.6, "r²SCAN": 48.0, "PBEsol": 50.1, "LDA": 52.2}, {"member": "n = 2 (Hf28Y4O62)", "note": "Its own record lists a doubt. Of two searches for the stress-free polar phase, before any neutral vacancy was added, the less distorted cell was kept, which lay 11% of the way to another phase or variant. The other, at 40%, was 10 meV per formula unit lower in r²SCAN+rVV10. In LDA, the reversed state of the route by the tetragonal structure distorted past our own limits for counting it as that phase, or changed its variant.", "r²SCAN+rVV10": 40.5, "r²SCAN": 39.9, "PBEsol": 41.6}], "agreement": {"margin": 0.3, "all methods": {"on_each_member's_sign": {"agree": 3, "disagree": 0}, "on_each_pair's_order": {"agree": 3, "disagree": 0}}, "r²SCAN against r²SCAN+rVV10": {"on_each_member's_sign": {"agree": 3, "disagree": 0}, "on_each_pair's_order": {"agree": 3, "disagree": 0}, "mean_difference": -1.3, "mean_absolute_difference_as_percent_of_the_mean_size": 2.7, "mean_absolute_difference_in_changes_between_members_as_percent_of_their_mean_size": 8.2}, "PBEsol against r²SCAN+rVV10": {"on_each_member's_sign": {"agree": 3, "disagree": 0}, "on_each_pair's_order": {"agree": 3, "disagree": 0}, "mean_difference": 0.7, "mean_absolute_difference_as_percent_of_the_mean_size": 1.5, "mean_absolute_difference_in_changes_between_members_as_percent_of_their_mean_size": 4.5}, "LDA against r²SCAN+rVV10": {"on_each_member's_sign": {"agree": 2, "disagree": 0}, "on_each_pair's_order": {"agree": 1, "disagree": 0}, "mean_difference": 2.8, "mean_absolute_difference_as_percent_of_the_mean_size": 5.4, "mean_absolute_difference_in_changes_between_members_as_percent_of_their_mean_size": 9.3}}}, {"quantity": "the polarisation that reverses across the cation planes, in μC/cm²", "methods_and_checks": ["DFT, from structures that the learned potential PET-MAD proposed. Each semilocal functional has its own relaxations, and any other method is a single point on those of r²SCAN+rVV10. The nearest checks against measurements follow, for r²SCAN+rVV10. The polarisation by the tetragonal route, against spontaneous ones inferred from Y-doped HfO2 films: 12% off on 3 values (mark 20%). This met our marks. That polarisation, against √3 times the remanent one of (111) HfO2 films with Ce, Y or Zr: 2.1 times as large on 5 values (mark 20%); the changes are 46% off; 2 of 2 go the right way. This missed our marks. A remanent value counts only the part of a film that is polar and switches."], "members": [{"member": "n = 0 (Hf32O64)", "r²SCAN+rVV10": 68.2, "r²SCAN": 69.3, "PBEsol": 67.7, "LDA": 67.4}, {"member": "n = 1 (Hf30Y2O63)", "r²SCAN+rVV10": 66.2, "r²SCAN": 67.2, "PBEsol": 65.8, "LDA": 65.6}, {"member": "n = 2 (Hf28Y4O62)", "note": "Its own record lists a doubt. Of two searches for the stress-free polar phase, before any neutral vacancy was added, the less distorted cell was kept, which lay 11% of the way to another phase or variant. The other, at 40%, was 10 meV per formula unit lower in r²SCAN+rVV10. On the route across the cation planes, in r²SCAN+rVV10, r²SCAN, PBEsol and LDA, an atom ends on another site than its own, as when it fills a vacancy. That hop is part of the route's energies and of the charge that it moves.", "r²SCAN+rVV10": 71.6, "r²SCAN": 72.2, "PBEsol": 71.2, "LDA": 71.7}], "agreement": {"margin": 0.3, "all methods": {"on_each_member's_sign": {"agree": 3, "disagree": 0}, "on_each_pair's_order": {"agree": 3, "disagree": 0}}, "r²SCAN against r²SCAN+rVV10": {"on_each_member's_sign": {"agree": 3, "disagree": 0}, "on_each_pair's_order": {"agree": 3, "disagree": 0}, "mean_difference": 0.9, "mean_absolute_difference_as_percent_of_the_mean_size": 1.3, "mean_absolute_difference_in_changes_between_members_as_percent_of_their_mean_size": 9.3}, "PBEsol against r²SCAN+rVV10": {"on_each_member's_sign": {"agree": 3, "disagree": 0}, "on_each_pair's_order": {"agree": 3, "disagree": 0}, "mean_difference": -0.433, "mean_absolute_difference_as_percent_of_the_mean_size": 0.6, "mean_absolute_difference_in_changes_between_members_as_percent_of_their_mean_size": 1.9}, "LDA against r²SCAN+rVV10": {"on_each_member's_sign": {"agree": 3, "disagree": 0}, "on_each_pair's_order": {"agree": 3, "disagree": 0}, "mean_difference": -0.433, "mean_absolute_difference_as_percent_of_the_mean_size": 0.7, "mean_absolute_difference_in_changes_between_members_as_percent_of_their_mean_size": 16.7}}}]}